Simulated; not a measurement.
{"formula": "KCaBe2(BO3)2F", "space_group": "P-31c", "property": "surface energy and band edges", "of": {"face": "(0 0 0 1)", "terminations": ["Be, with BO3 at 0.41 Å beneath it as cut", "KF, with Be at 1.70 Å beneath it as cut"]}, "method": {"name": "r²SCAN on a slab, with HSE06 for the band edges that are marked so", "program": "dft", "known_error": "In our tests on ten faces, ionisation energies were on average 0.4 eV off in HSE06 and 0.8 in r²SCAN, and up to 1.1 and 1.7 too low (MgO), and seven faces' affinities 0.3 and 0.4 eV off on average, and up to 0.9 and 1.2; the surface energy is untested."}, "notes": ["The cut breaks 15.6 K–O (2.80 Å) and 5.2 Be–F (1.70 Å) bonds per nm², for the two new faces together.", "The slab's two sides differ, so its energy and stress are their means, and any pair of numbers is in the order of the terminations.", "The slab is bare and stoichiometric. A learned potential (PET-OMat) chose its cut and starting positions, from which r²SCAN relaxed it, with its middle held. A reconstruction may have been missed.", "The remaining notes are on the crystal's structure and ground state.", "The gap in r²SCAN is typically 20 to 30% too narrow, by our tests."], "structure": {"cell": {"a": 4.709, "c": 14.563}, "sites": [["K", "2a", 0, 0, 0.25], ["Ca", "2b", 0, 0, 0], ["Be", "4f", "1/3", "2/3", 0.1332], ["B", "4f", "1/3", "2/3", 0.6055], ["O", "12i", 0.0223, 0.3984, 0.6044], ["F", "2c", "1/3", "2/3", 0.25]], "relaxed_in": "r²SCAN", "starting_structure": "a measured one from the Crystallography Open Database", "slab": {"atoms": 52, "thickness_A": 29.1, "surface_cell": {"a": 4.71, "b": 4.71, "gamma": 120.0}}}, "values": {"mean_surface_energy_J_per_m2": 0.37, "ionisation_energy_eV": [7.01, 4.67], "electron_affinity_eV": [1.14, -1.21], "ionisation_energy_hse06_eV": [7.91, 5.56], "electron_affinity_hse06_eV": [0.78, -1.57], "mean_tensile_surface_stress_averaged_over_directions_N_per_m": 0.2, "outer_atoms_move_out_from_slab_middle_A": [{"Be": -0.32}, {"K": -0.06, "F": -0.01}]}, "ground_state": {"method": "r²SCAN", "program": "dft", "energy_above_hull_meV_per_atom": 0, "magnetic_order": "none"}, "notes_on_the_results": {"notes": ["The slab's lowest empty level lies 1.4 eV below the crystal's conduction band. It isn't counted as a state of the face, since it is bound by under 0.7 eV, if at all, and so probably spreads into the vacuum."]}, "run_times": {"this_property": ["The learned potential PET-OMat, first guess at the structure, which DFT may not use (26 atoms): 9 s on 4 vCPUs (AMD EPYC).", "The learned potential PET-OMat, screening and relaxations of candidate slabs, 4 runs: from 8 s (at most 128 atoms) to 16 min (at most 200 atoms, 7 faces) on 16 vCPUs (AMD EPYC), summing to 28 min.", "r²SCAN single point, 5 runs (cell with vacuum): from 11 s (52 atoms, 25 k-points) to 88 s (208 atoms, 6 k-points) on 16 vCPUs (AMD EPYC), summing to 2.9 min.", "r²SCAN single point, 4 runs (26 atoms): from 10 s (50 k-points) to 20 s (66 k-points) on 4 vCPUs, summing to 56 s.", "r²SCAN relaxation in a fixed cell, 4 runs (cell with vacuum): from 12 s (26 atoms, 16 k-points, 5 steps) to 3.1 min (208 atoms, 4 k-points, 10 steps) on 16 vCPUs (AMD EPYC), summing to 4.7 min.", "r²SCAN single point with band energies, 2 runs (bands at 14 k-points, cell with vacuum): 28 s (52 atoms, 25 k-points) and 3.7 min (208 atoms, 6 k-points) on 16 vCPUs (AMD EPYC).", "r²SCAN single point with band energies, 2 runs (26 atoms, bands at 1 k-point): 10 s (32 k-points) and 11 s (48 k-points) on 4 vCPUs (Intel Xeon).", "HSE06 single point (26 atoms, 32 k-points): 21 s on 16 vCPUs (AMD EPYC).", "HSE06 single point, 2 runs (cell with vacuum): 17 s (26 atoms, 9 k-points) and 2.0 min (130 atoms, 2 k-points) on 16 vCPUs.", "Together these used 11 vCPU-hours.", "These runs were for 2 cuts of its faces together."]}}